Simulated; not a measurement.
{"series": "β-Hydride elimination from Et in MMe2Et, in the gas", "what_changes": "the central atom, M", "about": "These values are gathered from the members' own records, and the series may have further members that aren't given here. A pair of members is compared in the methods that have both. The methods disagree on it if two put it in opposite orders, each by more than any stated margin, and it's otherwise too close to tell if one is within that margin. Signs are counted likewise. A percentage is null where the mean size is within the margin. Agreement between methods doesn't show that they're right.", "quantities": [{"quantity": "the reaction's enthalpy at 298 K, in kJ/mol", "methods_and_checks": ["Single points, in Gaussian bases, on PBE0-D3(BJ) structures, with shared vibrational and spin–orbit terms. CCSD(T) is in a triple-zeta basis, with MP2's correction to quadruple zeta. A member may never have been made. The check that follows covers only the members that are marked as within it. On 16 measured enthalpies of reductive elimination (of H2, CH4, SiH4 or a halogen, mostly from groups 13 and 14), ωB97M-V is off by a mean of 11 kJ/mol (3.7%), and passes the marks that were set beforehand."], "members": [{"member": "BMe2Et", "ωB97M-V": 138.7, "PBE0-D3(BJ)": 152.5, "r²SCAN-D4": 144.7, "ωB97M(2)": 138.7, "CCSD(T)": 133.0}, {"member": "AlMe2Et", "ωB97M-V": 120.6, "PBE0-D3(BJ)": 134.1, "r²SCAN-D4": 126.8, "ωB97M(2)": 120.0, "CCSD(T)": 115.0}, {"member": "GaMe2Et", "ωB97M-V": 110.5, "PBE0-D3(BJ)": 124.3, "r²SCAN-D4": 116.2, "ωB97M(2)": 112.8, "CCSD(T)": 109.9}, {"member": "InMe2Et", "ωB97M-V": 97.1, "PBE0-D3(BJ)": 110.9, "r²SCAN-D4": 102.7, "ωB97M(2)": 100.3, "CCSD(T)": 97.8}], "agreement": {"margin": 4.0, "all methods": {"on_each_member's_sign": {"agree": 4, "disagree": 0}, "on_each_pair's_order": {"agree": 6, "disagree": 0}}, "PBE0-D3(BJ) against ωB97M-V": {"on_each_member's_sign": {"agree": 4, "disagree": 0}, "on_each_pair's_order": {"agree": 6, "disagree": 0}, "mean_difference": 13.7, "mean_absolute_difference_as_percent_of_the_mean_size": 11.8, "mean_absolute_difference_in_changes_between_members_as_percent_of_their_mean_size": 0.7}, "r²SCAN-D4 against ωB97M-V": {"on_each_member's_sign": {"agree": 4, "disagree": 0}, "on_each_pair's_order": {"agree": 6, "disagree": 0}, "mean_difference": 5.88, "mean_absolute_difference_as_percent_of_the_mean_size": 5.0, "mean_absolute_difference_in_changes_between_members_as_percent_of_their_mean_size": 1.6}, "ωB97M(2) against ωB97M-V": {"on_each_member's_sign": {"agree": 4, "disagree": 0}, "on_each_pair's_order": {"agree": 6, "disagree": 0}, "mean_difference": 1.23, "mean_absolute_difference_as_percent_of_the_mean_size": 1.3, "mean_absolute_difference_in_changes_between_members_as_percent_of_their_mean_size": 10.2}, "CCSD(T) against ωB97M-V": {"on_each_member's_sign": {"agree": 4, "disagree": 0}, "on_each_pair's_order": {"agree": 6, "disagree": 0}, "mean_difference": -2.8, "mean_absolute_difference_as_percent_of_the_mean_size": 2.7, "mean_absolute_difference_in_changes_between_members_as_percent_of_their_mean_size": 17.9}}}, {"quantity": "the saddle point's enthalpy over the separate reactants at 298 K, in kJ/mol", "methods_and_checks": ["Single points, in Gaussian bases, on PBE0-D3(BJ) structures, with shared vibrational and spin–orbit terms. CCSD(T) is in a triple-zeta basis, with MP2's correction to quadruple zeta. A member may never have been made. The check that follows covers only the members that are marked as within it. A check on 9 measured activation energies (of β-hydride elimination from alkyls of B, Al and Ga, and of the decay of SiH4, Si2H6 and GeH4) missed its marks, as only 5 gave a saddle in PBE0. With ωB97M-V added for such saddles, 9 of the same cases give one, and ωB97M-V is off by a mean of 10 kJ/mol (6.3%), and most on Si2H6, whose saddle lies under its products. Its changes between like molecules are 83% off, and too few are clear for a verdict."], "members": [{"member": "BMe2Et", "note": "It's within the check. PBE0-D3(BJ) gave no saddle here that could be followed down to both sides, so for this barrier the structures and vibrations of the saddle and the reactants are ωB97M-V's.", "ωB97M-V": 148.0, "PBE0-D3(BJ)": 143.4, "r²SCAN-D4": 140.1, "ωB97M(2)": 149.2, "CCSD(T)": 147.4}, {"member": "AlMe2Et", "note": "It's within the check.", "ωB97M-V": 129.4, "PBE0-D3(BJ)": 122.8, "r²SCAN-D4": 111.1, "ωB97M(2)": 133.9, "CCSD(T)": 131.8}, {"member": "GaMe2Et", "note": "It's within the check.", "ωB97M-V": 149.5, "PBE0-D3(BJ)": 144.2, "r²SCAN-D4": 130.8, "ωB97M(2)": 150.2, "CCSD(T)": 147.6}, {"member": "InMe2Et", "ωB97M-V": 151.3, "PBE0-D3(BJ)": 146.9, "r²SCAN-D4": 132.9, "ωB97M(2)": 151.8, "CCSD(T)": 150.7}], "agreement": {"margin": 4.0, "all methods": {"on_each_member's_sign": {"agree": 4, "disagree": 0}, "on_each_pair's_order": {"agree": 3, "disagree": 0, "too_close_to_tell": 3}}, "PBE0-D3(BJ) against ωB97M-V": {"on_each_member's_sign": {"agree": 4, "disagree": 0}, "on_each_pair's_order": {"agree": 3, "disagree": 0, "too_close_to_tell": 3}, "mean_difference": -5.23, "mean_absolute_difference_as_percent_of_the_mean_size": 3.6, "mean_absolute_difference_in_changes_between_members_as_percent_of_their_mean_size": 10.9}, "r²SCAN-D4 against ωB97M-V": {"on_each_member's_sign": {"agree": 4, "disagree": 0}, "on_each_pair's_order": {"agree": 3, "disagree": 0, "too_close_to_tell": 3}, "mean_difference": -15.8, "mean_absolute_difference_as_percent_of_the_mean_size": 10.9, "mean_absolute_difference_in_changes_between_members_as_percent_of_their_mean_size": 48.4}, "ωB97M(2) against ωB97M-V": {"on_each_member's_sign": {"agree": 4, "disagree": 0}, "on_each_pair's_order": {"agree": 3, "disagree": 0, "too_close_to_tell": 3}, "mean_difference": 1.72, "mean_absolute_difference_as_percent_of_the_mean_size": 1.2, "mean_absolute_difference_in_changes_between_members_as_percent_of_their_mean_size": 18.6}, "CCSD(T) against ωB97M-V": {"on_each_member's_sign": {"agree": 4, "disagree": 0}, "on_each_pair's_order": {"agree": 3, "disagree": 0, "too_close_to_tell": 3}, "mean_difference": -0.175, "mean_absolute_difference_as_percent_of_the_mean_size": 1.0, "mean_absolute_difference_in_changes_between_members_as_percent_of_their_mean_size": 19.2}}}]}